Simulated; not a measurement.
{"formula": "VNi2Ir8", "space_group": "C2/m", "property": "Bader charges", "method": {"name": "r²SCAN, with Bader's analysis of the density", "program": "our DFT code", "known_error": "In our tests on over 100 crystals, our DFT code's and VASP's mean charges of an element differed by 0.01 e in the median, and by about 0.3 e at most, in perchlorates, where our DFT code's match a calculation with all the electrons."}, "notes": ["A Bader charge is not an oxidation state: in a salt it's usually smaller, and in an alloy it also counts how the atoms share the space.", "Our own script averages the atoms' charges, and gives any maximum of the density on a bond between two like atoms of a non-metal or metalloid to those atoms.", "Electrons between the atoms, as in an electride, count as an atom's unless the density has a maximum there.", "The values leave out spin–orbit coupling."], "structure": {"cell": {"a": 13.584, "b": 3.783, "c": 6, "beta": 105.79}, "sites": [["V", "2a", 0, 0, 0], ["Ni", "4i", 0.2735, 0, 0.3677], ["Ir", "4i", 0.0939, 0, 0.4538], ["Ir", "4i", 0.1817, 0, 0.9092], ["Ir", "4i", 0.3646, 0, 0.8202], ["Ir", "4i", 0.4567, 0, 0.2684]], "relaxed_in": "r²SCAN", "starting_structure": "a calculated one from the Alexandria database"}, "values": {"mean_charges_e": {"V": 1.38, "Ni": 0.28, "Ir": -0.24}, "mean_basin_volumes_Å3": {"V": 8.2, "Ni": 10.0, "Ir": 15.0}}, "ground_state": {"method": "r²SCAN", "program": "our DFT code", "energy_above_hull_meV_per_atom": 48, "magnetic_order": "none"}, "run_times": {"this_property": ["Our DFT code, r²SCAN single point with Bader charges (11 atoms, 640 k-points): 28 s on 16 vCPUs (AMD EPYC)."]}}